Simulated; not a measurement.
{"capacitor": "A film of polar (Pca2₁) HfO₂ (001), 8 cation planes thick, at the polar bulk's lattice, between W(110) electrodes, with 1 O added for each outermost cation at the top face", "model": "It's a periodic stack at 0 K, which starts as one domain with abrupt, coherent interfaces, though the search may move their outermost anions. One slab of the electrode joins the film's top to the next image's bottom, which shorts the capacitor. The cell's area is 78.5 Å², each plane has 6 of the film's cations, and the electrodes are strained onto it. Unless a change is named, the film starts stoichiometric, with each face ending in half of a plane of O, one for each outermost cation. Polarisation is counted from the cubic fluorite's, with every O kept between its two planes of cations.", "method": "Plane-wave PAW DFT in VASP 6.6.1 at 520 eV, with 2 irreducible k-points, Gaussian smearing of 0.15 eV and no spin. For each face the learned potential PET-MAD proposed structures, from a basin-hopping search of the registry and the outermost atoms' places, at one orientation of the electrode. Where it found several low ones, they were ranked by three DFT steps each, in a film of 6 cation planes whose middle was held as in the bulk. The whole stack's atoms and its third cell vector were then relaxed in r²SCAN+rVV10, with PET-MAD proposing the steps. Every other method is a single point on that structure. A barrier is the distance from the Fermi level to the film's band edge, extrapolated to its outermost cations along the straight line of the electrostatic potential at its middle's atoms, whose slope is the field. In a polar (001) fluorite that line is fitted with a tail from each face, which falls to 31% a plane, so its field is the one that the middle would have without the faces' distortions. r²SCAN+rVV10's edges are those of a crystal that repeats the film's middle, on a Γ-centred mesh and without spin–orbit coupling. Each other method's edges are those, moved by its difference from r²SCAN+rVV10 in the bulk. r²SCAN+rVV10, PBEsol, LDA and RPBE, whose gaps are too small, are each self-consistent in the whole stack, as is TASK, whose gap is wider. The values with HSE06's edges keep r²SCAN+rVV10's potential and Fermi level in the stack. The polarisation is the Berry phase of the crystal that repeats the middle, and the displacement field adds the electrons' response to the film's field, by PBEsol's optical permittivity. A layer's offset is null where it lacks a fifth or more of the bulk's anions. A contact is a pair within 1.2 times the sum of its covalent radii, and isn't a bond where anions lie between two metals.", "known_errors": "These ideal interfaces miss our marks against measured ones, which are rough, oxidised and full of defects. Our 52 barriers with HSE06's edges are a mean of 0.6 eV (28%) off, counting three that we couldn't calculate as wholly wrong, and their changes between electrodes 0.47 eV (94%), with 71% of signs right. In GaN the Fermi level always came out too near the valence band, by up to 1.2 eV. In our own tests, HSE06 in the whole stack differed from its edges alone by a mean of 0.15 eV, and by up to 0.7 (25%). An electrode twice as thick moved two stacks' barriers by up to 0.07 eV (3%), and Quantum ESPRESSO matched VASP's PBEsol barriers to a mean of 0.01 eV (under 1%). The barriers' changes on switching also miss our mark. Eight are a mean of 0.7 eV (130%) from measured ones, which is worse than guessing no change. SrRuO₃'s screening length on BaTiO₃ is 2.1 and 3.4 times two measured ones. An electrode twice as thick moved two stacks' changes by 0.05 eV (14 and 10%). The four built-in voltages that we checked against measurements were a mean of 1.3 V (about 190%) off, and two had the wrong sign. These energies have no measured values to be checked against. Faces of nearly the same energy can have very different barriers, and the search can miss a lower one. Between HfO₂, Hf₀.₅Zr₀.₅O₂ and ZrO₂ on one electrode, beyond the usual shift between those films, 30% of the barriers differed by over 0.25 eV (14% of their mean), and the worst by 2.5 eV, which can reverse the change on switching. So such a difference may come from the face that was found, and not from the film or electrode.", "numerical_checks": {"polarised_upwards": "The relaxation took 6 DFT points, and left a largest force of 0.023 eV/Å. With the faces' tails fitted, r²SCAN+rVV10's voltage across the film, as the top's barrier less the bottom's, is 0.01 V, where a plain line gives -0.01. A single point with spin ended with no moment over 0.05 µB. A finer k-mesh moves PBEsol's barriers by up to 0.011 eV (0.3% of its gap), and the voltage across the film from 0.025 to 0.004 V (by 82%).", "polarised_downwards": "The relaxation took 8 DFT points, and left a largest force of 0.023 eV/Å. With the faces' tails fitted, r²SCAN+rVV10's voltage across the film, as the top's barrier less the bottom's, is -0.18 V, where a plain line gives -0.00. A single point with spin ended with no moment over 0.05 µB. A finer k-mesh moves PBEsol's barriers by up to 0.020 eV (0.4% of its gap), and the voltage across the film from -0.215 to -0.245 V (by 14%)."}, "the_film's_bulk": {"lattice": "stress-free", "atoms_in_its_cell": 12, "that_cell's_r²SCAN+rVV10_edges_A": [5.221, 5.012, 5.035], "angles_deg": [90.0, 90.0, 90.0], "gaps_eV": {"r²SCAN+rVV10": 4.95, "PBEsol": 4.36, "LDA": 4.28, "RPBE": 4.54, "TASK": 5.82, "HSE06": 6.12}, "the_polar_phase's_r²SCAN+rVV10_polarisation_across_the_film_uC_per_cm2": 54.8, "its_PBEsol_optical_permittivity": 5.0}, "the_electrodes": {"crystal": "bcc W", "face": "W(110)", "r²SCAN+rVV10_bulk_a_b_c_A": [3.153, 3.153, 3.153], "principal_strains_to_fit_the_film_percent": [1.7, -0.1], "atomic_planes": 5, "atoms_in_its_first_plane": {"W": 11}}, "on_switching": {"about": "Each polarity has its own lowest interfaces, so these include any change in their bonding or registry, which a real electrode may not follow. The effective screening length is ε₀ times the barrier's change over the displacement field's, and is negative where that bonding outweighs the imperfect screening.", "the_bottom_electrode": {"electron_barrier_with_the_polarisation_pointing_away_less_towards_it_eV": {"r²SCAN+rVV10": -0.56, "PBEsol": -0.51, "LDA": -0.5, "RPBE": -0.52, "TASK": -0.61, "the_methods_agree_in_sign": "yes", "PBEsol_on_a_finer_k-mesh": -0.52}, "r²SCAN+rVV10_effective_screening_length_A": -0.044}, "the_top_electrode": {"electron_barrier_with_the_polarisation_pointing_away_less_towards_it_eV": {"r²SCAN+rVV10": 0.37, "PBEsol": 0.27, "LDA": 0.27, "RPBE": 0.28, "TASK": 0.46, "the_methods_agree_in_sign": "yes", "PBEsol_on_a_finer_k-mesh": 0.27}, "r²SCAN+rVV10_effective_screening_length_A": 0.029}, "built-in_voltage_as_the_top's_electron_barrier_less_the_bottom's_interpolated_to_no_displacement_field_V": {"r²SCAN+rVV10": -0.09, "PBEsol": -0.09, "LDA": -0.08, "RPBE": -0.09, "TASK": -0.04, "the_methods_agree_in_sign": "too close to tell"}, "mean_of_the_two_electron_barriers_upwards_less_downwards_eV": {"r²SCAN+rVV10": -0.46, "PBEsol": -0.39, "LDA": -0.38, "RPBE": -0.4, "TASK": -0.54, "the_methods_agree_in_sign": "yes"}, "energy_polarised_upwards_less_downwards_J_per_m2": {"r²SCAN+rVV10": 0.04, "PBEsol": 0.04, "LDA": -0.02, "RPBE": 0.16, "the_methods_agree_in_sign": "too close to tell", "PBEsol_on_a_finer_k-mesh": 0.04}, "r²SCAN+rVV10_voltage_on_the_top_electrode_that_would_make_both_equally_stable_to_first_order_V": -0.04}, "what_the_change_does": {"about": "These are against the same capacitor with no change. The changed face was searched afresh, so they include any change in its reconstruction or registry, which can outweigh a small change's own effect. The O comes from O₂ at 0 K, with no zero-point energy or correction of the molecule's binding.", "without_the_change": "It stays polar, with 107% of the bulk's polarisation across its middle.", "polarised_upwards": {"outcome": "It stays polar, with 99% of the bulk's polarisation across its middle.", "shift_of_the_top's_electron_barrier_eV": {"r²SCAN+rVV10": -0.59, "PBEsol": -0.52, "LDA": -0.49, "RPBE": -0.53, "TASK": -0.61, "the_methods_agree_in_sign": "yes"}, "energy_of_the_change_eV_for_each_atom_added": {"r²SCAN+rVV10": -4.13, "PBEsol": -3.86, "LDA": -4.36, "RPBE": -3.21, "the_methods_agree_in_sign": "yes", "PBEsol_on_a_finer_k-mesh": -3.85}}, "polarised_downwards": {"outcome": "It stays polar, with 103% of the bulk's polarisation across its middle.", "shift_of_the_top's_electron_barrier_eV": {"r²SCAN+rVV10": 0.26, "PBEsol": 0.2, "LDA": 0.22, "RPBE": 0.21, "TASK": 0.36, "the_methods_agree_in_sign": "yes"}, "energy_of_the_change_eV_for_each_atom_added": {"r²SCAN+rVV10": -4.17, "PBEsol": -3.89, "LDA": -4.35, "RPBE": -3.34, "the_methods_agree_in_sign": "yes", "PBEsol_on_a_finer_k-mesh": -3.89}}}, "polarised_upwards": {"outcome": "It stays polar, with 99% of the bulk's polarisation across its middle.", "between_the_outermost_cation_planes_A": 17.62, "barriers_at_the_bottom_and_top_eV": {"HSE06's edges on r²SCAN+rVV10's line-up": {"for_electrons": [2.19, 2.2], "for_holes": [3.92, 3.92]}, "r²SCAN+rVV10": {"for_electrons": [1.77, 1.78], "for_holes": [3.17, 3.17]}, "PBEsol": {"for_electrons": [1.51, 1.54], "for_holes": [2.85, 2.82]}, "LDA": {"for_electrons": [1.43, 1.47], "for_holes": [2.84, 2.81]}, "RPBE": {"for_electrons": [1.63, 1.65], "for_holes": [2.91, 2.89]}, "TASK": {"for_electrons": [2.22, 2.25], "for_holes": [3.59, 3.56]}, "PBEsol_on_a_finer_k-mesh": {"for_electrons": [1.52, 1.53], "for_holes": [2.84, 2.84]}}, "upward_field_in_the_film_MV_per_cm": {"r²SCAN+rVV10": 0.0, "PBEsol": 0.1, "LDA": 0.2, "RPBE": 0.1, "TASK": 0.2}, "r²SCAN+rVV10_in_the_middle": {"upward_polarisation_of_its_structure_at_no_field_uC_per_cm2": 54.3, "upward_displacement_field_uC_per_cm2": 54.4, "strain_across_the_film_percent": 0.0}, "r²SCAN+rVV10_cation_planes_from_the_bottom": {"height_A": [0.0, 2.49, 5.02, 7.53, 10.05, 12.57, 15.09, 17.62], "cations'_offset_above_their_layer's_anions_A": [null, 0.27, 0.28, 0.28, 0.28, 0.28, 0.28, 0.27], "that_offset_in_the_bulk_A": [0.29, 0.29, 0.29, 0.29, 0.29, 0.29, 0.29, 0.29], "states_at_the_Fermi_level_per_eV_and_cation": [0.11, 0.0062, 0.00031, 2.1e-05, 1.7e-05, 0.0002, 0.0026, 0.058], "cations'_mean_Bader_charge_e": [2.43, 2.65, 2.66, 2.65, 2.66, 2.65, 2.65, 2.57]}, "r²SCAN+rVV10_interfaces": {"bottom": {"outermost_cations_to_the_electrode's_first_plane_A": 2.78, "that_plane's_buckling_A": 0.24, "outermost_non-metals'_heights_beyond_those_cations_A": {"O": [1.1, 1.17, 1.19, 1.34, 1.35, 1.47]}, "contacts_from_the_film_to_the_electrode": [{"pair": "O–W", "per_nm2": 19.1, "shortest_and_mean_A": [2.06, 2.18]}, {"pair": "Hf–W", "per_nm2": 29.3, "shortest_and_mean_A": [2.92, 3.45]}], "Bader_charge_of_the_electrode's_nearer_half_e_per_nm2": 3.19, "outermost_non-metals'_mean_Bader_charges_e": {"O": -1.25}, "search": "PET-MAD relaxed 192 structures, and DFT tried 4. In J/m² over the chosen one they had 0.00, 0.03, 0.07, 0.11 in r²SCAN+rVV10, roughly, and 0.00, 0.03, 0.05, 0.09 on PET-MAD."}, "top": {"outermost_cations_to_the_electrode's_first_plane_A": 2.75, "that_plane's_buckling_A": 0.5, "outermost_non-metals'_heights_beyond_those_cations_A": {"O": [0.44, 0.63, 0.63, 0.8, 0.95, 1.07, 1.12, 1.14, 1.23, 1.26, 1.29, 1.34]}, "contacts_from_the_film_to_the_electrode": [{"pair": "O–W", "per_nm2": 29.3, "shortest_and_mean_A": [2.03, 2.18]}, {"pair": "Hf–W", "per_nm2": 30.6, "shortest_and_mean_A": [2.99, 3.44]}], "Bader_charge_of_the_electrode's_nearer_half_e_per_nm2": 7.19, "outermost_non-metals'_mean_Bader_charges_e": {"O": -1.24}, "search": "PET-MAD relaxed 192 structures, and DFT tried 4. In J/m² over the chosen one they had 0.03, 0.07, 0.00, 0.13 in r²SCAN+rVV10, roughly, and -0.09, -0.03, 0.00, 0.10 on PET-MAD."}}, "r²SCAN+rVV10_structure": {"formula": "O102Hf48W55", "cell_A": [[5.221, 0.0, 0.0], [0.0, 15.035, 0.0], [2.485, 2.611, 31.974]], "only_these_atoms_are_printed": "those from 0.7 Å inside the outermost cations' planes to 3.7 Å outside", "atoms_x_y_z_A": "W 3.39 13.07 -2.91; W 0.62 14.56 -2.90; W 2.08 6.28 -2.89; W 3.85 10.52 -2.83; W 4.90 4.98 -2.83; W 1.49 9.17 -2.73; W 2.43 3.46 -2.73; W 0.96 11.78 -2.72; W 2.95 0.78 -2.70; W 5.22 2.08 -2.69; W 4.36 7.60 -2.67; O 1.33 4.91 -1.47; O 3.31 9.13 -1.35; O 4.12 3.68 -1.34; O 0.67 13.36 -1.19; O 3.24 14.24 -1.17; O 0.56 8.31 -1.10; Hf 5.00 14.94 -0.06; Hf 2.40 7.62 -0.04; Hf 2.38 12.65 -0.02; Hf 5.02 9.99 -0.01; Hf 2.53 2.52 0.03; Hf 5.06 4.99 0.09; O 0.77 1.60 0.62; O 3.35 5.97 0.69; Hf 0.12 7.61 17.57; Hf 0.11 12.59 17.57; Hf 0.31 2.70 17.63; Hf 2.76 14.83 17.64; Hf 2.88 4.98 17.64; Hf 2.70 9.94 17.66; O 1.90 6.69 18.05; O 4.63 5.87 18.25; O 4.38 10.92 18.25; O 1.81 1.48 18.42; O 1.70 11.54 18.57; O 1.03 14.12 18.69; O 3.61 8.33 18.74; O 3.65 13.29 18.76; O 3.98 3.35 18.85; O 1.44 4.04 18.87; O 4.30 0.81 18.91; O 1.06 8.98 18.96; W 2.13 7.43 20.10; W 0.88 0.63 20.16; W 4.11 11.73 20.25; W 3.10 2.07 20.29; W 1.18 12.91 20.38; W 4.83 6.14 20.39; W 4.51 9.06 20.41; W 1.59 10.35 20.48; W 3.66 14.47 20.49; W 0.14 3.56 20.49; W 2.49 4.85 20.60"}}, "polarised_downwards": {"outcome": "It stays polar, with 103% of the bulk's polarisation across its middle.", "between_the_outermost_cation_planes_A": 17.55, "barriers_at_the_bottom_and_top_eV": {"HSE06's edges on r²SCAN+rVV10's line-up": {"for_electrons": [2.75, 2.57], "for_holes": [3.39, 3.57]}, "r²SCAN+rVV10": {"for_electrons": [2.33, 2.14], "for_holes": [2.64, 2.83]}, "PBEsol": {"for_electrons": [2.02, 1.8], "for_holes": [2.37, 2.58]}, "LDA": {"for_electrons": [1.93, 1.73], "for_holes": [2.37, 2.57]}, "RPBE": {"for_electrons": [2.15, 1.94], "for_holes": [2.41, 2.63]}, "TASK": {"for_electrons": [2.83, 2.72], "for_holes": [3.01, 3.13]}, "PBEsol_on_a_finer_k-mesh": {"for_electrons": [2.04, 1.79], "for_holes": [2.35, 2.59]}}, "upward_field_in_the_film_MV_per_cm": {"r²SCAN+rVV10": -1.0, "PBEsol": -1.2, "LDA": -1.1, "RPBE": -1.2, "TASK": -0.7}, "r²SCAN+rVV10_in_the_middle": {"upward_polarisation_of_its_structure_at_no_field_uC_per_cm2": -56.2, "upward_displacement_field_uC_per_cm2": -56.7, "strain_across_the_film_percent": -0.2}, "r²SCAN+rVV10_cation_planes_from_the_bottom": {"height_A": [0.0, 2.48, 4.98, 7.49, 10.01, 12.53, 15.05, 17.55], "cations'_offset_above_their_layer's_anions_A": [null, -0.3, -0.3, -0.3, -0.3, -0.29, -0.28, -0.32], "that_offset_in_the_bulk_A": [-0.29, -0.29, -0.29, -0.29, -0.29, -0.29, -0.29, -0.29], "states_at_the_Fermi_level_per_eV_and_cation": [0.25, 0.009, 0.00065, 5.2e-05, 8.4e-06, 0.00013, 0.0016, 0.028], "cations'_mean_Bader_charge_e": [2.29, 2.65, 2.66, 2.66, 2.66, 2.65, 2.66, 2.64]}, "r²SCAN+rVV10_interfaces": {"bottom": {"outermost_cations_to_the_electrode's_first_plane_A": 2.56, "that_plane's_buckling_A": 0.35, "outermost_non-metals'_heights_beyond_those_cations_A": {"O": [0.3, 0.33, 0.43, 0.47, 0.52, 0.88]}, "contacts_from_the_film_to_the_electrode": [{"pair": "O–W", "per_nm2": 8.9, "shortest_and_mean_A": [2.02, 2.1]}, {"pair": "Hf–W", "per_nm2": 29.3, "shortest_and_mean_A": [2.82, 3.24]}], "Bader_charge_of_the_electrode's_nearer_half_e_per_nm2": -0.1, "outermost_non-metals'_mean_Bader_charges_e": {"O": -1.26}, "search": "PET-MAD relaxed 192 structures, and DFT tried 4. In J/m² over the chosen one they had 0.00, 0.09, 0.09, 0.14 in r²SCAN+rVV10, roughly, and 0.00, 0.10, 0.14, 0.21 on PET-MAD."}, "top": {"outermost_cations_to_the_electrode's_first_plane_A": 3.13, "that_plane's_buckling_A": 0.31, "outermost_non-metals'_heights_beyond_those_cations_A": {"O": [1.21, 1.22, 1.29, 1.39, 1.46, 1.67, 1.71, 1.79, 1.82, 1.85, 1.85, 1.87]}, "contacts_from_the_film_to_the_electrode": [{"pair": "O–W", "per_nm2": 35.7, "shortest_and_mean_A": [1.94, 2.13]}, {"pair": "Hf–W", "per_nm2": 22.9, "shortest_and_mean_A": [3.12, 3.65]}], "Bader_charge_of_the_electrode's_nearer_half_e_per_nm2": 10.06, "outermost_non-metals'_mean_Bader_charges_e": {"O": -1.18}, "search": "PET-MAD relaxed 192 structures, and DFT tried 2. In J/m² over the chosen one they had 0.07, 0.00 in r²SCAN+rVV10, roughly, and -0.14, 0.00 on PET-MAD."}}, "r²SCAN+rVV10_structure": {"formula": "O102Hf48W55", "cell_A": [[5.221, 0.0, 0.0], [0.0, 15.035, 0.0], [-1.214, -2.896, 32.095]], "only_these_atoms_are_printed": "those from 0.7 Å inside the outermost cations' planes to 3.7 Å outside", "atoms_x_y_z_A": "W 4.83 1.85 -2.75; W 2.52 0.52 -2.73; W 0.67 11.44 -2.60; W 1.45 5.98 -2.60; W 3.57 10.09 -2.58; W 3.77 7.33 -2.57; W 1.05 8.70 -2.57; W 1.90 3.20 -2.49; W 4.36 4.65 -2.43; W 0.23 14.26 -2.41; W 2.98 12.77 -2.39; O 3.61 8.69 -0.88; O 0.98 8.80 -0.52; O 1.76 3.19 -0.47; O 4.31 4.30 -0.43; O 0.38 14.24 -0.33; O 3.01 13.01 -0.30; Hf 2.31 10.19 -0.06; Hf 5.00 7.31 -0.02; Hf 4.95 12.35 -0.01; Hf 2.41 5.04 0.02; Hf 5.08 2.47 0.03; Hf 2.34 14.90 0.04; O 4.42 3.38 16.86; O 4.37 8.38 16.88; O 1.81 4.02 16.90; Hf 2.66 12.30 17.50; Hf 0.03 10.11 17.52; Hf 5.19 14.98 17.53; Hf 0.11 5.06 17.57; Hf 2.63 7.42 17.58; Hf 2.76 2.33 17.59; O 4.07 11.26 18.76; O 3.73 0.82 18.77; O 1.45 11.25 18.84; O 1.19 6.69 18.94; O 3.83 5.70 19.01; O 2.65 13.41 19.22; O 0.42 9.10 19.25; O 1.38 1.77 19.34; O 2.99 8.54 19.37; O 0.20 14.04 19.40; O 3.69 3.20 19.40; O 0.98 4.39 19.42; W 1.71 10.00 20.55; W 1.34 12.57 20.56; W 5.20 5.89 20.58; W 2.79 4.57 20.63; W 3.20 1.64 20.63; W 3.71 14.09 20.69; W 0.30 3.03 20.70; W 2.24 7.21 20.76; W 4.12 11.32 20.77; W 4.52 8.59 20.79; W 0.79 0.38 20.86"}}, "run_times": ["r²SCAN+rVV10 relaxation of the film's bulk crystal in VASP (12 atoms): 678 s on 32 vCPUs (AMD EPYC).", "r²SCAN+rVV10, PBEsol, LDA, RPBE, TASK band edges of the film's bulk crystal in VASP (12 atoms): 100 s on 32 vCPUs (AMD EPYC).", "HSE06 band edges of the film's bulk crystal in VASP (12 atoms): 1,671 s on 32 vCPUs (AMD EPYC).", "r²SCAN+rVV10 Berry phases and PBEsol optical permittivity of the film's bulk crystal in VASP (12 atoms): 1,045 s on 32 vCPUs (AMD EPYC).", "r²SCAN+rVV10 relaxation of an electrode's bulk crystal in VASP (2 atoms): 181 s on 16 vCPUs (AMD EPYC).", "r²SCAN+rVV10 relaxation and single points of a molecule in VASP (2 atoms): 313 s on 16 vCPUs (AMD EPYC).", "search for an interface's structure with the learned potential PET-MAD, 4 runs (127 to 133 atoms): 597 to 856 s each on 32 vCPUs (AMD EPYC, Intel Xeon).", "first relaxation of a capacitor with the learned potential PET-MAD, 16 runs (163 to 205 atoms): 16 to 68 s each on 8 vCPUs (AMD EPYC, Intel Xeon).", "r²SCAN+rVV10 relaxation of a capacitor in VASP, with steps from PET-MAD, 16 runs (163 to 205 atoms): 1,490 to 7,976 s each on 32 vCPUs (AMD EPYC, Intel Xeon).", "r²SCAN+rVV10 single point of a capacitor in VASP, with Bader charges by critic2, 3 runs (199 to 205 atoms): 1,097 to 1,923 s each on 32 vCPUs (AMD EPYC).", "PBEsol, LDA, RPBE single points of a capacitor in VASP, 3 runs (199 to 205 atoms): 1,199 to 1,318 s each on 32 vCPUs (AMD EPYC, Intel Xeon).", "PBEsol single point of a capacitor in VASP, 3 runs (199 to 205 atoms): 1,251 to 1,862 s each on 32 vCPUs (AMD EPYC, Intel Xeon).", "r²SCAN+rVV10 single point of a capacitor with spin in VASP, 3 runs (199 to 205 atoms): 2,886 to 4,257 s each on 32 vCPUs (AMD EPYC, Intel Xeon).", "TASK single point of a capacitor in VASP, 3 runs (199 to 205 atoms): 1,234 to 2,738 s each on 32 vCPUs (AMD EPYC).", "r²SCAN+rVV10 band edges and Berry phase of a crystal that repeats the film's middle in VASP, 3 runs (12 atoms): 71 to 123 s each on 32 vCPUs (AMD EPYC, Intel Xeon)."]}